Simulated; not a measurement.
{"formula": "La3AuN", "space_group": "P4/mbm", "property": "Mössbauer parameters", "of": {"nucleus": "197Au"}, "method": {"name": "r²SCAN+rVV10", "program": "dft", "known_error": "Those of linear gold(I) were 11 to 38% too small, and those of square-planar gold(III) up to 1.9 mm/s off, most of all where the measured one is near zero."}, "notes": ["Spin–orbit coupling is left out, which can move the gradients at and beside Au. In our tests it moved some heavy elements' by next to nothing, and Bi's in Bi₂Se₃ by over half.", "The line was fitted to shifts from −1.47 to +2.45 mm/s, so one outside that range may be further off."], "caution": "The crystal's structure or ground state is in some doubt; see the notes after the results.", "structure": {"cell": {"a": 7.009, "c": 5.117}, "sites": [["La", "2a", 0, 0, 0], ["La", "4h", 0.1879, 0.6879, 0.5], ["Au", "2d", 0, 0.5, 0], ["N", "2b", 0, 0, 0.5]], "relaxed_in": "r²SCAN+rVV10", "starting_structure": "a calculated one from the Alexandria database"}, "values": {"sites": {"Au": {"isomer_shift_mm_per_s": null, "quadrupole_splitting_mm_per_s": -1.41, "Vzz_1e21_V_per_m2": -12.6, "asymmetry": 0.59, "Vzz_axis": "at right angles to c"}}}, "ground_state": {"method": "r²SCAN+rVV10", "program": "dft", "energy_above_hull_meV_per_atom": 56, "magnetic_order": "none"}, "notes_on_the_results": {"notes": ["The parameters are for atoms at rest. Velocities are for the γ ray of 77.3 keV. The splitting has the sign of eQVzz, for the ground level's tabulated quadrupole moment Q of +547 mb (Stone, IAEA, INDC(NDS)-0833, 2021).", "At Au the isomer shift comes out as +5.84 mm/s.", "At Au, a coarser mesh of k-points changes the quadrupole splitting by 0.07 mm/s.", "By Löwdin's projections in the DFT code, Au's d orbitals hold 9.55 electrons, and dxy + dx²−y² − (dxz + dyz)/2 − dz² is −0.05, with z along the axis of Vzz. These counts move charge from anions to cations, so they compare only between sites with like neighbours, and to about 0.03 electron. A positive imbalance makes Vzz more positive, but uneven p orbitals, which aren't counted, often outweigh it.", "The isomer shift is against a source in Pt, from the density at the nucleus by a straight line that is fitted to the measured shifts of 12 sites. It misses those by nearly a fifth of their range, so the shift isn't given as a value.", "The remaining notes are on the crystal's structure and ground state.", "The crystal lies 56 meV per atom above another structure of this formula, one from OQMD in space group Pnma."]}, "run_times": {"this_property": ["r²SCAN+rVV10 single point with electric field gradients (10 atoms, 1,568 k-points): 2.0 min on 4 vCPUs (Intel Xeon).", "r²SCAN+rVV10 single point with electric field gradients on a coarser k-mesh as a check (10 atoms, 784 k-points): 43 s on 4 vCPUs (Intel Xeon).", "r²SCAN+rVV10 single point (10 atoms, 350 k-points): 54 s on 4 vCPUs (Intel Xeon).", "Together these used 14 vCPU-minutes."]}}